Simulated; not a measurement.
{"formula": "V2Ni3Pd2", "space_group": "C2/m", "property": "plasma frequency and Fermi velocity", "method": {"name": "r²SCAN", "program": "The DFT code and BoltzTraP2 26.3.1", "known_error": "In our tests on 28 metals, its plasma frequencies missed the measured ones by 13% in the median and were mostly too high, most of all in the magnets Fe and FeSn, at 1.7 and 2.6 times the measured."}, "notes": ["BoltzTraP2 interpolated the bands from 14392 irreducible k-points. The sums over the Fermi surface are at 300 K, without spin–orbit coupling, averaged over magnetic domains. The plasma frequency is Drude's, unscreened. All electrons are taken to have one mean free path λ, which isn't calculated. Correlations that make electrons heavier are left out.", "These are the figures of the magnetic order that is given, and can change much with that order.", "The remaining notes are on the crystal's structure and ground state.", "r²SCAN can give a metal moments that are too large, or that the real one lacks, and can choose the wrong order."], "values": {"plasma_frequency_eV": 2.4, "rms_fermi_velocity_1e5_m_per_s": 2.05, "resistivity_times_mean_free_path_1e-16_ohm_m2": 19.6, "lowest_plasma_frequency_eV": 1.98, "highest_plasma_frequency_eV": 2.64, "resistivity_times_mean_free_path_along_best_axis_1e-16_ohm_m2": 16.2, "resistivity_times_mean_free_path_along_worst_axis_1e-16_ohm_m2": 28.9}, "structure": {"cell": {"a": 8.317, "b": 3.61, "c": 5.826, "beta": 97.07}, "sites": [["V", "4i", 0.4283, 0, 0.293], ["Ni", "2a", 0, 0, 0], ["Ni", "4i", 0.1338, 0, 0.429], ["Pd", "4i", 0.289, 0, 0.847]], "relaxed_in": "r²SCAN", "starting_structure": "a calculated one from the Alexandria database"}, "ground_state": {"method": "r²SCAN", "program": "dft", "energy_above_hull_meV_per_atom": 71, "magnetic_order": "antiferromagnetic"}, "notes_on_the_results": {"notes": ["The plasma frequency is 2.64 eV at 23° from [101], 2.54 along b and 1.98 at 3° from [10−1], with a root mean square of 2.40. On their own k-mesh, these sums have 0.65 states per eV and atom at the Fermi level.", "The resistivity times λ is 16.2 × 10⁻¹⁶ Ω m² at 22° from [101], 17.7 along b and 28.9 at 2° from [10−1], with a harmonic mean of 19.6."]}, "run_times": {"this_property": ["r²SCAN single point with band energies, 63 runs (14 atoms, 640 k-points, spin-polarised): from 80 s (bands at 338 k-points) to 3.7 min (bands at 379 k-points) on 16 vCPUs, summing to 2.0 h.", "BoltzTraP2, band interpolation and Boltzmann transport, 3 runs (14 atoms, 20 bands): from 8 s (246 irreducible k-points) to 22 s (1,691 irreducible k-points) on 4 vCPUs (AMD EPYC), summing to 40 s.", "BoltzTraP2, band interpolation and Boltzmann transport, 2 runs (14 atoms, 20 bands): 66 s (4,960 irreducible k-points) and 10 min (14,392 irreducible k-points) on 32 vCPUs.", "Together these used 38 vCPU-hours."]}}